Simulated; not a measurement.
{"formula": "MnTi(SO4)3", "space_group": "R3c", "property": "Bader charges", "method": {"name": "r²SCAN+U (U = 1.7 eV on Mn and 1.4 eV on Ti), with Bader's analysis of the density", "program": "our DFT code", "known_error": "In our tests on over 100 crystals, our DFT code's and VASP's mean charges of an element differed by 0.01 e in the median, and by about 0.3 e at most, in perchlorates, where our DFT code's match a calculation with all the electrons."}, "notes": ["Sites are numbered by element in the order of the structure's list, and are given only where an element's atoms differ by 0.05 e or more.", "A Bader charge is not an oxidation state: in a salt it's usually smaller, and in an alloy it also counts how the atoms share the space.", "Our own script averages the atoms' charges, and gives any maximum of the density on a bond between two like atoms of a non-metal or metalloid to those atoms.", "The remaining notes are on the crystal's structure and ground state.", "In our tests on oxides of divalent Mn or Ni, the gap in r²SCAN with a U was mostly too narrow, by up to 1.8 eV.", "r²SCAN+U can choose the wrong magnetic order, or give one to a crystal that really has none."], "values": {"mean_charges_e": {"Mn": 1.68, "Ti": 2.49, "S": 4.13, "O": -1.38}, "charges_of_unlike_sites_e": {"O1": -1.41, "O2": -1.41, "O3": -1.35, "O4": -1.35}, "mean_basin_volumes_Å3": {"Mn": 10.2, "Ti": 6.9, "S": 3.4, "O": 15.9}}, "structure": {"cell": {"a": 8.246, "c": 23.972}, "sites": [["Mn", "6a", 0, 0, 0.0097], ["Ti", "6a", 0, 0, 0.2057], ["S", "18b", 0.054, 0.3718, 0.2761], ["O", "18b", 0.039, 0.2352, 0.9616], ["O", "18b", 0.0778, 0.229, 0.5675], ["O", "18b", 0.0808, 0.2175, 0.2531], ["O", "18b", 0.1873, 0.446, 0.3249]], "relaxed_in": "r²SCAN+U (U = 1.7 eV on Mn and 1.4 eV on Ti)", "starting_structure": "a guess, made by putting other elements into another crystal's structure, and relaxing or resizing it with learned potentials"}, "ground_state": {"method": "r²SCAN+U", "program": "our DFT code", "energy_above_hull_meV_per_atom": 0, "magnetic_order": "antiferromagnetic"}, "notes_on_the_results": {"notes": ["The basins leave out 7% of the cell, where the density is under 0.001 electrons per bohr³."]}, "run_times": {"this_property": ["Our DFT code, r²SCAN+U single point with Bader charges (34 atoms, 108 k-points, spin-polarised): 58 s on 16 vCPUs (AMD EPYC)."]}}